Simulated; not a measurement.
{"formula": "Ca3Y3N5", "space_group": "P-1", "property": "relaxed structure and formation energy", "method": {"name": "r²SCAN", "program": "dft", "known_error": "On compounds other than oxides and halides in our tests, it missed measured formation enthalpies by 0.06 eV per atom and volumes by 1.6% on average. Its competing phases and elements may have used any of our builds. Put on one zero, their energies agreed within 0.13 meV per atom in nine of ten, but about one magnetic run in fifty ended in another state."}, "notes": ["A learned potential took the relaxation's first steps, and DFT finished it. No distortion of lower symmetry was looked for, except any that an order of spins or orbitals brings, so the crystal may be unstable against one.", "The hull is built from a list of measured and predicted phases of these elements, in the same method. Most of those were relaxed by a learned potential and then loosely by DFT, which in a few left the potential's cell as it was.", "In our tests the cohesive energies of 22 transition metals missed by 0.4 eV per atom on average, and a compound carries its elements' errors in proportion.", "A label such as Ca1 counts that element's sites, in the structure's order.", "The formation energy is relative to fcc Ca, hcp Y (ferromagnetic in r²SCAN, unlike the real metal; the moments lower that metal by about 40 meV per Y atom) and N₂ molecules."], "caution": "Some of these results are doubtful; see the notes after them.", "structure": {"cell": {"a": 6.107, "b": 7.033, "c": 9.35, "alpha": 79.06, "beta": 79.04, "gamma": 72.45}, "sites": [["Ca", "2i", 0.1988, 0.4125, 0.1056], ["Ca", "2i", 0.2309, 0.2428, 0.7426], ["Ca", "2i", 0.2626, 0.0806, 0.4099], ["Y", "2i", 0.2353, 0.7874, 0.7425], ["Y", "2i", 0.2364, 0.5879, 0.4445], ["Y", "2i", 0.2411, 0.9472, 0.0734], ["N", "2i", 0.019, 0.7559, 0.9897], ["N", "2i", 0.0218, 0.5829, 0.6634], ["N", "2i", 0.0232, 0.9109, 0.3161], ["N", "2i", 0.4875, 0.7326, 0.517], ["N", "2i", 0.4941, 0.9042, 0.8485]], "relaxed_in": "r²SCAN", "before_relaxation": {"source": "a calculated one from the Alexandria database", "space_group": "P-1", "cell": {"a": 6.139, "b": 7.064, "c": 9.402, "alpha": 79.1, "beta": 79.05, "gamma": 72.52}, "sites": [["Ca", "2i", 0.2008, 0.4129, 0.1052], ["Ca", "2i", 0.2313, 0.2435, 0.7433], ["Ca", "2i", 0.2621, 0.0806, 0.4101], ["Y", "2i", 0.2356, 0.7865, 0.7432], ["Y", "2i", 0.2366, 0.5877, 0.4439], ["Y", "2i", 0.2416, 0.9464, 0.0737], ["N", "2i", 0.0176, 0.7561, 0.9895], ["N", "2i", 0.0206, 0.5828, 0.6631], ["N", "2i", 0.0224, 0.9112, 0.3162], ["N", "2i", 0.4867, 0.7327, 0.5173], ["N", "2i", 0.4939, 0.9044, 0.8482]]}}, "values": {"formation_energy_eV_per_atom": -1.41, "energy_above_hull_meV_per_atom": 91, "cohesive_energy_eV_per_atom": 5.28, "band_gap_eV": 0.34, "gap_is_direct": true, "least_direct_gap_eV": 0.34, "density_g_per_cm3": 4.08, "volume_Å3_per_atom": 16.92, "magnetic_order": "none", "dimensions_of_bonding": 3, "is_polar": false, "nearest_neighbours_Å": {"Y–N": 2.21, "Ca–N": 2.32}, "neighbours": {"Ca1": "4 N at 2.32 to 2.47 Å [CaN₄, with angles of 92 to 158°]", "Ca2": "5 N at 2.33 to 2.70 Å [CaN₅ square pyramid]", "Ca3": "6 N at 2.50 to 2.81 Å [CaN₆ octahedron, uneven bonds, angles 85 to 98°]", "Y1": "5 N at 2.27 to 2.49 Å, 5 Ca at 3.19 to 3.44 Å and 3 Y (1 at 3.31, 1 at 3.35 and 1 at 3.50 Å)", "Y2": "5 N at 2.21 to 2.67 Å, 4 Ca at 3.33 to 3.47 Å and 3 Y (1 at 3.35, 1 at 3.37 and 1 at 3.39 Å)", "Y3": "5 N at 2.26 to 2.48 Å, 4 Ca at 3.27 to 3.55 Å and 4 Y (2 at 3.31, 1 at 3.44 and 1 at 3.50 Å)", "N1 and N5": "3 Y at 2.26 to 2.48 Å and 3 Ca at 2.40 to 2.67 Å", "N2": "3 Y (1 at 2.21, 1 at 2.49 and 1 at 2.67 Å) and 3 Ca (1 at 2.32, 1 at 2.40 and 1 at 2.54 Å)", "N3": "3 Y (1 at 2.27, 1 at 2.41 and 1 at 2.46 Å) and 3 Ca (1 at 2.33, 1 at 2.50 and 1 at 2.81 Å)", "N4": "3 Y (1 at 2.33 and 2 at 2.38 Å) and 3 Ca (2 at 2.54 and 1 at 2.70 Å)"}, "shortest_distances_of_other_pairs_Å": {"Ca–Ca": 3.23}, "lowest_mixture_of_other_formulas": [{"formula": "YN", "space_group": "Fm-3m", "share_of_atoms": 0.545, "formation_energy_eV_per_atom": -1.959, "structure_is_from": "the Materials Project"}, {"formula": "Ca3N2", "space_group": "Ia-3", "share_of_atoms": 0.455, "formation_energy_eV_per_atom": -0.953, "structure_is_from": "the Materials Project"}], "energy_above_that_mixture_meV_per_atom": 91}, "notes_on_the_results": {"notes": ["With a gap as narrow as this crystal's, r²SCAN can put the wrong valley lowest, as it does in Ge.", "Through its 4 N, Ca1 shares edges with 3 Ca and 2 Y, and corners with 2 Ca (Ca–N–Ca 95 to 167°) and 8 Y. Through its 5 N, Ca2 shares edges with 3 Ca and 5 Y, and corners with 4 Ca (Ca–N–Ca 95 to 173°) and 5 Y. Through its 6 N, Ca3 shares edges with 5 Ca and 7 Y, and corners with 2 Ca (Ca–N–Ca 170 to 173°) and 4 Y. Through their 5 N, Y1 and Y2 each share edges with 5 Ca and 3 Y, and corners with 5 Ca and 4 Y (Y–N–Y 106 to 173°). Through its 5 N, Y3 shares edges with 4 Ca and 4 Y, and corners with 7 Ca and 2 Y (Y–N–Y 106 to 173°).", "Another structure of this formula, one from the Materials Project in space group P-1 too but with its atoms arranged differently, lies 51 meV per atom above the crystal.", "No moments survive from a start with parallel spins.", "The band gap is direct, at Γ.", "In r²SCAN, a gap as narrow as this crystal's is often half the real one, or less."]}, "run_times": {"relaxation_and_ground_state": ["The learned potential PET-MAD, first guess at the structure, which DFT may not use (22 atoms): 13 s on 4 vCPUs (AMD EPYC).", "r²SCAN single point, 4 runs (22 atoms): from 9 s (32 k-points, spin-polarised, light settings) to 18 s (108 k-points) on 16 vCPUs (AMD EPYC), summing to 54 s.", "r²SCAN single point (22 atoms, 32 k-points, light settings): 16 s on 4 vCPUs (Intel Xeon).", "r²SCAN relaxation (22 atoms, 60 k-points, 5 steps): 17 s on 16 vCPUs (AMD EPYC).", "r²SCAN single point with band energies, 2 runs (22 atoms, 60 k-points): 10 s (bands at 8 k-points) and 21 s (bands at 214 k-points) on 16 vCPUs (AMD EPYC).", "Together these used 29 vCPU-minutes."]}}